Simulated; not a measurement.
{"formula": "SrHf4Se8", "space_group": "R-3m", "property": "electric field gradients and quadrupole couplings", "method": {"name": "r²SCAN+rVV10", "program": "dft", "known_error": "In our tests on 74 crystals, 83 quadrupole couplings of various elements lay typically 10% from the measured ones, and within 25% four times in five, though small ones can be far off."}, "notes": ["The gradients are for atoms at rest. Vzz is the tensor's principal value of largest size. A coupling is the size of eQVzz/h, for the isotope's tabulated quadrupole moment Q (Stone, IAEA, INDC(NDS)-0833, 2021). A site's number counts its element's sites in the structure's order.", "Spin–orbit coupling is left out, which can move the gradients at and beside Hf. In our tests it moved some heavy elements' by next to nothing, and Bi's in Bi₂Se₃ by over half."], "caution": "Some of these results are doubtful; see the notes after them.", "values": {"sites": {"Sr": {"Vzz_1e21_V_per_m2": -2.78, "asymmetry": 0.0, "isotope": "87Sr", "quadrupole_coupling_size_MHz": 20.5, "highest_NQR_line_MHz": 3.42}, "Hf1": {"Vzz_1e21_V_per_m2": -8.7, "asymmetry": 0.0, "Vzz_axis": "along c", "isotope": "177Hf", "quadrupole_coupling_size_MHz": 709, "highest_NQR_line_MHz": 152}, "Hf2": {"Vzz_1e21_V_per_m2": -7.79, "asymmetry": 0.21, "Vzz_axis": "at 33° to its shortest bond (to Se)", "isotope": "177Hf", "quadrupole_coupling_size_MHz": 635, "highest_NQR_line_MHz": 135}, "Se1": {"Vzz_1e21_V_per_m2": -0.25, "asymmetry": 0.0}, "Se2": {"Vzz_1e21_V_per_m2": -0.72, "asymmetry": 0.28}}}, "structure": {"cell": {"a": 7.487, "c": 21.819}, "sites": [["Sr", "3a", 0, 0, 0], ["Hf", "3b", 0, 0, 0.5], ["Hf", "9d", 0.5, 0, 0.5], ["Se", "6c", 0, 0, 0.2388], ["Se", "18h", 0.1635, 0.8365, 0.5729]], "relaxed_in": "r²SCAN+rVV10", "starting_structure": "a calculated one from the Alexandria database"}, "ground_state": {"method": "r²SCAN+rVV10", "program": "dft", "energy_above_hull_meV_per_atom": 8, "magnetic_order": "none"}, "notes_on_the_results": {"notes": ["At Sr, Se1 and Se2, a coarser mesh of k-points may change the gradient by up to a quarter, or by 0.04 × 10²¹ V/m² where it is small."]}, "run_times": {"this_property": ["r²SCAN+rVV10 single point with electric field gradients, 2 runs (13 atoms): 16 s (320 k-points) and 28 s (675 k-points) on 16 vCPUs (AMD EPYC)."]}}